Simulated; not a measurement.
{"formula": "Rb3KTh2Se6", "space_group": "C2/m", "property": "orbital make-up of the electronic states", "method": {"name": "r²SCAN+rVV10, with Löwdin's projections of the states", "program": "our DFT code", "known_error": "In our tests on 61 crystals, our DFT code and VASP agreed within 0.05 eV on a centre and 1 point on a share nine times in ten, but another choice of orbitals often changes a share by 10 to 60% of itself, and typically moves a centre by 0.1 eV, or by 0.3 for an early metal's d and 0.7 for a metal's p."}, "notes": ["Our DFT code projects the states on free atoms' orbitals, made orthogonal by Löwdin's method, and our own script averages over energy, so counts and shares are approximate.", "A shell's centre is the mean energy of the middle 80% of its filled states, over all its element's atoms, and its marks are the means around their 10% and 90% points. Its count includes its share of the bonds, so a formally empty shell has one too.", "Energies are from the valence-band top, and states are counted down to −12 eV, or −17 for Rb 4p, K 3p, Th 6d and Se 4p. A shell may have gaps between its marks, so its centre is a mean and needn't be a level. Weight in a distant band can pull a mark far out, and the centre too.", "The shares of the highest filled and the lowest empty state are means over any states that are degenerate with them. Those within 0.3 eV can differ, since a flatter band nearby can outweigh that state.", "In reality the 5f states of Th are much changed by spin–orbit coupling and by correlation, which are left out, so their figures are only a rough guide.", "The rest of the states lies in shells that aren't named, such as most elements' outer s, or in no orbital, as between the atoms. Most metals' empty p shells aren't projected on, so their neighbours' counts and shares take in part of that weight.", "The d shell of Th is wide enough to take in part of the neighbours' states, so its weight in the filled states can be too high.", "The f shell of Th is empty in the free atom, so its count is mixed in from other states, and its weight in the filled states depends much on the projection.", "r²SCAN puts the empty f levels of Th too low, so their share of the lowest empty states can be too high.", "These states are calculated without spin–orbit coupling, which would split Rb 4p, Se 4p, Th 5f and Th 6d.", "The remaining notes are on the crystal's structure and ground state.", "The gap in r²SCAN+rVV10 is typically 20 to 30% too narrow, by our tests."], "values": {"filled_shells": {"Rb 4p": {"electrons_per_atom": 6.0, "centre_eV": -10.49, "lower_mark_eV": -11.0, "upper_mark_eV": -9.8}, "K 3p": {"electrons_per_atom": 6.0, "centre_eV": -12.6, "lower_mark_eV": -12.7, "upper_mark_eV": -12.3}, "Th 6d": {"electrons_per_atom": 2.3, "centre_eV": null, "lower_mark_eV": null, "upper_mark_eV": -0.9}, "Th 5f": {"electrons_per_atom": 0.6, "centre_eV": -1.02, "lower_mark_eV": -3.6, "upper_mark_eV": -0.4}, "Se 4p": {"electrons_per_atom": 4.8, "centre_eV": -1.37, "lower_mark_eV": -2.6, "upper_mark_eV": -0.4}}, "shares_within_0.3_eV_of_the_valence_band_top_percent": {"Se 4p": 88, "Th 6d": 6, "Th 5f": 4, "the rest": 3}, "shares_within_0.3_eV_of_the_conduction_band_bottom_percent": {"Th 6d": 64, "Th 5f": 10, "Se 4p": 8, "the rest": 17}, "shares_of_the_highest_filled_state_percent": {"Se 4p": 86, "Th 6d": 9, "Th 5f": 4, "the rest": 2}, "shares_of_the_lowest_empty_state_percent": {"Th 6d": 67, "Se 4p": 7, "Th 5f": 4, "the rest": 22}}, "structure": {"cell": {"a": 20.25, "b": 4.405, "c": 9.495, "beta": 106.42}, "sites": [["Rb", "2a", 0, 0, 0], ["Rb", "4i", 0.3456, 0, 0.6687], ["K", "2c", 0, 0, 0.5], ["Th", "4i", 0.3353, 0, 0.1718], ["Se", "4i", 0.1733, 0, 0.6309], ["Se", "4i", 0.1791, 0, 0.0512], ["Se", "4i", 0.4765, 0, 0.2423]], "relaxed_in": "r²SCAN+rVV10", "starting_structure": "a calculated one from the Alexandria database"}, "ground_state": {"method": "r²SCAN+rVV10", "program": "our DFT code", "energy_above_hull_meV_per_atom": 30, "magnetic_order": "none"}, "notes_on_the_results": {"notes": ["Part of Th 6d lies far down, among the s bands, which pull its lower mark down to −11.0 eV, and can pull its centre too, which comes out at −2.83 eV, so neither is given as a value.", "The highest energy at which Rb 4p holds most of the states is −9.58 eV, and the next band begins 6.45 eV above that. The highest energy at which K 3p holds most of the states is −12.48 eV, and the next band begins 0.15 eV above that."]}, "run_times": {"this_property": ["Our DFT code, r²SCAN+rVV10 single point with density of states (12 atoms, 108 k-points, 1,014-point k-mesh for the density of states): 86 s on 16 vCPUs (Intel Xeon)."]}}